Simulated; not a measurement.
{"formula": "Sr2AgGe", "space_group": "Fm-3m", "property": "orbital make-up of the electronic states", "method": {"name": "r²SCAN, with Löwdin's projections of the states", "program": "our DFT code", "known_error": "In our tests on 61 crystals, our DFT code and VASP agreed within 0.05 eV on a centre and 1 point on a share nine times in ten, but another choice of orbitals often changes a share by 10 to 60% of itself, and typically moves a centre by 0.1 eV, or by 0.3 for an early metal's d and 0.7 for a metal's p."}, "notes": ["Our DFT code projects the states on free atoms' orbitals, made orthogonal by Löwdin's method, and our own script averages over energy, so counts and shares are approximate.", "A shell's centre is the mean energy of the middle 80% of its filled states, over all its element's atoms, and its marks are the means around their 10% and 90% points. Its count includes its share of the bonds, so a formally empty shell has one too.", "Energies are from the Fermi level, and states are counted down to −12 eV, or −17 for Ge 4s and Ge 4p. A shell may have gaps between its marks, so its centre is a mean and needn't be a level. Weight in a distant band can pull a mark far out, and the centre too.", "Densities of states are of both spins, and are converged to about 5%, except beside narrow peaks and in dips. Those at the Fermi level are averaged over about 0.1 eV, so beside a steep edge they take in its tail.", "The rest of the states lies in shells that aren't named, such as most elements' outer s, or in no orbital, as between the atoms. Most metals' empty p shells aren't projected on, so their neighbours' counts and shares take in part of that weight.", "The empty d shell of Sr is projected on for the shares, and not for the counts.", "The d shell of Sr is wide enough to take in part of the neighbours' states, so its weight at the Fermi level can be too high."], "values": {"filled_shells": {"Ag 4d": {"electrons_per_atom": 9.9, "centre_eV": -4.59, "lower_mark_eV": -4.7, "upper_mark_eV": -4.5}, "Ge 4s": {"electrons_per_atom": 1.7, "centre_eV": -7.49, "lower_mark_eV": -7.7, "upper_mark_eV": -5.9}, "Ge 4p": {"electrons_per_atom": 4.0, "centre_eV": -0.99, "lower_mark_eV": -2.7, "upper_mark_eV": -0.3}}, "states_at_the_fermi_level_per_eV_per_atom": 0.6, "mean_states_per_eV_per_atom_in_ranges_from_the_fermi_level": {"−1.5 to 0 eV": 0.76, "−0.3 to 0 eV": 0.51, "0 to 0.3 eV": 0.34, "0 to 1.5 eV": 0.23}, "shares_at_the_fermi_level_percent": {"Ge 4p": 47, "Sr 4d": 39, "Ag 4d": 2, "Ge 4s": 1, "the rest": 12}, "states_at_the_fermi_level_per_eV_per_atom_of_its_element": {"Sr 4d": 0.47, "Ag 4d": 0.049, "Ge 4s": 0.017, "Ge 4p": 1.12}}, "structure": {"cell": {"a": 7.699}, "sites": [["Sr", "8c", 0.25, 0.25, 0.25], ["Ag", "4a", 0, 0, 0], ["Ge", "4b", 0.5, 0.5, 0.5]], "relaxed_in": "r²SCAN", "starting_structure": "a calculated one from the Alexandria database"}, "ground_state": {"method": "r²SCAN", "program": "our DFT code", "energy_above_hull_meV_per_atom": 84, "magnetic_order": "none"}, "notes_on_the_results": {"notes": ["Within 1.5 eV of the Fermi level the density of states, per eV and atom and averaged over about 0.1 eV, is highest (1.04) at −1.00 eV. It stays above half of that from −1.28 to −0.28 eV. Within 1.5 eV of the Fermi level it is lowest (0.044) at +1.15 eV."]}, "run_times": {"this_property": ["Our DFT code, r²SCAN single point with density of states, 2 runs (4 atoms, 8×8×8 k-mesh, 15×15×15 k-mesh for the density of states): 23 to 25 s each on 4 vCPUs (Intel Xeon).", "Of these, the runs added for the analysis of the shells (methods run: r²SCAN) used 92 vCPU-seconds.", "Of these, the runs added for the analysis of the Fermi level (methods run: r²SCAN) used 1.7 vCPU-minutes.", "A calculation may also rest on runs that weren't added for it."]}}